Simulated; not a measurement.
{"formula": "InS2BrO8", "space_group": "C2/m", "property": "band gap", "method": {"name": "HSE06, without phonons or spin–orbit coupling, but for the values that name the coupling", "program": "our DFT code", "known_error": "In our tests on 31 oxides and halides of Zn, Cd, Ga, In, Ge, Sn or Sb, HSE06's gap was nearly always narrower than the measured one, by 0.55 eV on average."}, "notes": ["HSE06's band edges were sought on its k-mesh, at points where the ground state's bands lie at or near their edges, and where its own levels pointed to a narrower gap. So a place that symmetry doesn't fix is usually taken from those bands, and is only rough.", "Coordinates of k are in the reciprocal axes of the conventional cell."], "structure": {"cell": {"a": 9.148, "b": 5.358, "c": 8.314, "beta": 104.87}, "sites": [["In", "2a", 0, 0, 0], ["S", "4i", 0.2996, 0, 0.7918], ["Br", "2c", 0, 0, 0.5], ["O", "4i", 0.1881, 0, 0.8905], ["O", "4i", 0.2289, 0, 0.6092], ["O", "8j", 0.1042, 0.2761, 0.1727]], "relaxed_in": "r²SCAN", "starting_structure": "a calculated one from the Alexandria database"}, "values": {"band_gap_eV": 3.96, "gap_type": "direct", "valence_top_at": "near k = (0.22, 0, 0.28)", "conduction_bottom_at": "near k = (0.22, 0, 0.28)", "least_direct_gap_eV": 3.96, "band_gap_with_spin_orbit_eV": 3.96}, "ground_state": {"method": "r²SCAN", "program": "our DFT code", "energy_above_hull_meV_per_atom": 48, "band_gap_eV": 2.79, "magnetic_order": "none"}, "repeats": [{"of": "relaxation and ground state", "report": ["VASP relaxed InS₂BrO₈ again in r²SCAN, from our DFT code's structure but with its own starting spins, with VASP's own PAW files and energies of the elements. Our DFT code's values are in brackets.", "It has space group C2/m, with a = 9.148 Å (9.148 Å), b = 5.349 Å (5.358 Å), c = 8.298 Å (8.314 Å), β = 104.86° (104.87°), and no atom shifted by more than 0.005 Å within the cell.", "Formation energy: −1.268 eV per atom (−1.272).", "Volume: 16.35 Å³ per atom (16.41).", "Gap in HSE06: 3.97 eV (3.96).", "Gap in r²SCAN: 2.79 eV (2.79).", "For the gap, VASP ran HSE06 on a coarse k-mesh. Its gap is corrected by the change in our DFT code's from that mesh to the ground state's, which is under 0.01 eV."], "run_times": {"this_calculation": ["The learned potential PET-OMat, finite-difference Hessian to precondition DFT's relaxation (12 atoms): 12 s on 4 vCPUs (AMD EPYC).", "Our DFT code, HSE06 single point with band energies (12 atoms, 18 k-points, bands at 3 k-points): 7 s on 16 vCPUs (Intel Xeon)."]}}, {"of": "a study of the band edges with spin–orbit coupling", "report": ["VASP calculated the crystal again in r²SCAN with spin–orbit coupling, self-consistently and with no atom moved. VASP's levels were taken at the k-points of our DFT code's edges. The bands without the coupling are our DFT code's.", "Band gap with the coupling: 2.76 eV, indirect, from the zone-boundary point k = (0, 0, 0.5) to a point near k = (0.27, 0.01, 0.21). At the valence edge's k-point the direct gap is only 9.9 meV wider. Here k is in the reciprocal axes of the conventional cell.", "Without the coupling, neither edge is a threefold level that lies clear of the other bands, so no split-off energy is given.", "The crystal has an inversion, which with time reversal keeps every level twofold, so no band's spins are split."]}], "notes_on_the_results": {"notes": ["The valence bands are as high at the zone-boundary point k = (0, 0, 0.5), to within 0.01 eV.", "Spin–orbit coupling doesn't change the gap in r²SCAN on this structure, and so is taken not to change HSE06's."]}, "run_times": {"this_property": ["Our DFT code, HSE06 single point with band energies (12 atoms, 63 k-points, bands at 9 k-points): 13 s on 16 vCPUs (AMD EPYC).", "Our DFT code, r²SCAN+SOC single point with band energies (12 atoms, 63 k-points, with a search for the band edges over many further k-points): 21 s on 16 vCPUs (Intel Xeon).", "Together these used 9.1 vCPU-minutes.", "Of these, the runs added for a study of the band edges with spin–orbit coupling (methods run: r²SCAN+SOC) used 5.6 vCPU-minutes.", "A calculation may also rest on runs that weren't added for it."]}}